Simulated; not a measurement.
{"formula": "Ti3AlC2", "space_group": "P6_3/mmc", "property": "a first look at the phonon spectrum and its stability", "method": {"name": "harmonic phonons in a learned potential, starting from the crystal as relaxed in r²SCAN", "program": "the learned potential PET-OMat", "settings": {"potential": "PET-OMat"}, "run_in": "PET-OMat", "by_quantity": ["standard entropy: PET-OMat, harmonic, on a structure that the potential relaxed and DFT didn't, at 298 K", "heat capacity: PET-OMat, harmonic, at constant volume, on a structure that the potential relaxed and DFT didn't, at 298 K", "highest phonon at Γ without LO–TO splitting: PET-OMat, harmonic, on a structure that the potential relaxed and DFT didn't"], "in_general": "The potential, and not DFT, relaxes the crystal. Force constants come from moving each atom in a supercell. A potential has no electric fields or spins, so the LO–TO splitting is missing. In PET-MAD, 14 of 217 non-magnetic crystals known at room temperature have imaginary modes, and nine in ten of the stable ones' entropies lie within 8% of measured ones (CRC Handbook; Robie and Hemingway, 1995). The potential gives the forces, and no DFT is run. Our own scripts relax the crystal, and find the force constants and frequencies at the calculated wavevectors. phonopy interpolates, and the scripts sum over its modes."}, "notes": ["Dispersion: every mode's frequency in cm⁻¹ along three lines from Γ, in the reciprocal axes of the conventional cell, up to the wave that doubles the primitive cell. A point with * is interpolated."], "structure": {"cell": {"a": 3.069, "c": 18.631}, "sites": [["Ti", "2a", 0, 0, 0], ["Ti", "4f", "1/3", "2/3", 0.1271], ["Al", "2b", 0, 0, 0.25], ["C", "4f", "1/3", "2/3", 0.5694]], "relaxed_in": "r²SCAN", "starting_structure": "a calculated one from the Materials Project"}, "values": {"has_no_imaginary_phonon_by_a_learned_potential": true, "lowest_optical_phonon_at_Γ_(negative_if_imaginary)_by_a_learned_potential_in_cm⁻¹": 71, "highest_phonon_at_Γ_without_the_LO_shift_by_a_learned_potential_in_cm⁻¹": 655, "lowest_phonon_among_the_waves_that_double_the_cell_(negative_if_imaginary)_by_a_learned_potential_in_cm⁻¹": 45, "most_imaginary_phonon_(negative_or_0_if_there_is_none)_by_a_learned_potential_in_cm⁻¹": 0, "top_of_the_phonon_spectrum_by_a_learned_potential_in_cm⁻¹": 690, "mean_phonon_frequency_by_a_learned_potential_in_cm⁻¹": 376, "ratio_of_the_lowest_phonon_gap's_upper_edge_to_its_lower_(1_if_there_is_no_gap)_by_a_learned_potential": 1.4, "zero-point_energy_by_a_learned_potential_in_meV_per_atom": 70.0, "vibrational_entropy_at_298_K_by_a_learned_potential_in_J/(K·mol_of_atoms)": 16.7, "harmonic_heat_capacity_at_298_K_by_a_learned_potential_in_J/(K·mol_of_atoms)": 18.7}, "notes_on_the_results": {"notes": ["Harmonic phonons in the learned potential PET-OMat, which learned PBE, from moving each atom in a supercell at least 10 Å across. The potential itself relaxed the crystal, to 12.77 Å³ per atom, and every value here is for that structure, which DFT didn't relax.", "Stability: no mode is imaginary at the wavevectors that were calculated, and the interpolation finds none between them, though it can miss a weak instability to a uniform strain.", "At Γ the optical modes are at 71 (×2), 118, 122 (×2), 163 (×2), 177 (×2), 191, 194 (×2), 265, 282 (×2), 282 (×2), 289, 334, 389, 398, 558, 559, 620 (×2), 620 (×2), 629 (×2), 629 (×2), 655 and 655 cm⁻¹. The whole spectrum's top is 690 cm⁻¹.", "On the zone's boundary, where a wave doubles the cell, the lowest mode at each point is 45 cm⁻¹ at A, 136 cm⁻¹ at M and 136 cm⁻¹ at L. The softest has 76% of its kinetic energy on Ti, 13% on C and 11% on Al, and moves the atoms mostly perpendicular to c.", "Branches, with each element's share of their kinetic energy: 24 from 0 to 398 cm⁻¹ (72% Ti, 25% Al); 12 from 558 to 690 cm⁻¹ (93% C). The gap between them is 160 cm⁻¹ wide, and the frequency of its upper edge is 1.40 times that of its lower edge.", "The mean frequency is 376 cm⁻¹. By element it is 288 for Ti, 208 for Al and 592 for C. At 298 K the root-mean-square displacement along one axis, averaged over all directions, is 0.055 Å for Ti, 0.092 Å for Al and 0.061 Å for C.", "The zero-point energy is 70.0 meV per atom, and the vibrational free energy, with it, is 49 meV per atom at 298 K, −29 at 600 K and −186 at 1000 K. At 298 K the entropy is 16.7 and the heat capacity at constant volume 18.7 J/(K·mol of atoms), which is 75% of 3R. These leave out anharmonicity, thermal expansion and any part of the electrons or spins.", "Along (ζ, 0, 0), ζ = 0: 0 (×3), 71 (×2), 118, 122 (×2), 163 (×2), 177 (×2), 191, 194 (×2), 265, 282 (×2), 282 (×2), 289, 334, 389, 398, 558, 559, 620 (×2), 620 (×2), 629 (×2), 629 (×2), 655, 655; ζ = 1/4*: 134, 144, 145, 160, 167, 170, 188, 194, 204, 216, 221, 226, 238, 259, 263, 269, 286 (×2), 287, 311, 327, 346, 371, 375, 568, 569, 612, 613 (×2), 613, 614 (×2), 626 (×2), 647, 647; ζ = 1/2: 136 (×2), 186, 188, 242, 253, 254, 257, 257, 261, 261, 270, 276, 285, 290, 290, 299, 301, 312, 323, 340, 341, 380, 384, 569, 570, 579 (×2), 604, 604, 615, 615, 649, 649, 690, 690.", "Along (ζ, ζ, 0), ζ = 0: as above; ζ = 1/3: 164 (×2), 207 (×2), 248, 257, 264, 270 (×2), 272 (×2), 286, 291 (×2), 292 (×2), 299, 316, 338, 342, 344 (×2), 345 (×2), 573 (×2), 573 (×2), 629, 630, 646 (×2), 646 (×2), 667, 667; ζ = 1/2: 136 (×2), 186, 188, 242, 253, 254, 257, 257, 261, 261, 270, 276, 285, 290, 290, 299, 301, 312, 323, 340, 341, 380, 384, 569, 570, 579 (×2), 604, 604, 615, 615, 649, 649, 690, 690.", "Along (0, 0, ζ), ζ = 0: as above; ζ = 1/4*: 23 (×2), 38, 63 (×2), 104, 129 (×2), 155 (×2), 182 (×2), 193 (×2), 204, 251, 282 (×2), 282 (×2), 301, 330, 390, 397, 558, 559, 620 (×2), 620 (×2), 629 (×2), 629 (×2), 655, 655; ζ = 1/2: 45 (×4), 73 (×2), 142 (×4), 189 (×4), 227 (×2), 282 (×4), 317 (×2), 394 (×2), 558 (×2), 620 (×4), 629 (×4), 655 (×2)."]}, "run_times": {"this_calculation": ["The learned potential PET-OMat, relaxation, and finite-displacement phonons in a supercell (288 atoms, 72 displacements): 40 s on 4 vCPUs (Intel Xeon).", "phonopy, phonon spectrum and thermal properties from given force constants (12 atoms): 3 s on 4 vCPUs (Intel Xeon).", "phonopy, phonon dispersion from given force constants (12 atoms): 3 s on 4 vCPUs (Intel Xeon).", "Together these used 3.1 vCPU-minutes."]}}